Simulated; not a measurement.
{"formula": "AgCuGa2Se4", "space_group": "I-4", "property": "point defect", "of": {"defect": "Ag on Cu's site"}, "method": {"name": "r²SCAN supercell at one k-point, searched from several starting structures in PBEsol, corrected for its size, and set against HSE06's band edges", "program": "VASP 6.6.1, with our DFT code for the band edges and the permittivity, and pydefect 0.10.1 for the correction"}, "notes": ["Charges from +2 to −2 were calculated, in a supercell of 48 atoms whose images lie 10.7 Å apart. There, at one mean-value k-point, away from Γ, VASP relaxed 15 defect structures with PBEsol, and then, with r²SCAN, the best at each charge that the defect held. A relaxation stops, often at its first step in the second functional, once it is predicted to gain under 4 meV more in the first or 8 meV in the second, and that gain is counted. One that runs out of steps may have up to 50 meV left. The size correction (after Kumagai and Oba) uses a static permittivity of 11.4 to 11.9 by axis.", "Where Ag has a partly filled d or f shell, its levels are less sure, since r²SCAN misplaces such a shell.", "An electron that might trap itself beside it wasn't sought. Only the nearest neighbours are listed, so longer bonds may be left out.", "The remaining notes are on the crystal's structure and ground state.", "r²SCAN puts Cu's and Ag's filled d levels too high, so such a compound's gap is typically 0.6 to 1.1 eV too narrow, and can close."], "structure": {"cell": {"a": 5.785, "c": 11.144}, "sites": [["Ag", "2a", 0, 0, 0], ["Cu", "2c", 0, 0.5, 0.25], ["Ga", "2b", 0, 0, 0.5], ["Ga", "2d", 0, 0.5, 0.75], ["Se", "8g", 0.2352, 0.2361, 0.3682]], "relaxed_in": "r²SCAN", "starting_structure": "a calculated one from the Materials Project"}, "values": {"host_band_gap_eV": 1.31, "stable_charges": [0], "transition_levels": [], "formation_energy_with_fermi_level_at_valence_band_top_eV": {"0": 0.02}, "formation_energy_with_fermi_level_in_mid_gap_eV": 0.02, "growth_for_these_energies": {"favours_the_defect": "most", "chemical_potentials_from_elements_at_0_K_eV": {"Ag": -0.12, "Cu": -0.26}, "in_equilibrium_with": ["the phases into which the crystal would decompose, in its place", "solid AgGaSe₂ from the Materials Project", "solid CuGaSe₂ from the Materials Project"]}}, "ground_state": {"method": "r²SCAN", "program": "our DFT code", "energy_above_hull_meV_per_atom": 11, "magnetic_order": "none"}, "notes_on_the_results": {"notes": ["Aligned by the mean electrostatic potential, HSE06's valence-band top lies 0.52 eV below r²SCAN's, and its conduction-band bottom 0.22 eV above r²SCAN's, whose gap is 0.56 eV with the supercell's settings. Unless it is said below, a deep level stays put while those edges move, so its depth changes by that edge's shift.", "The defect is neutral at every Fermi level, with no level in the gap.", "At a charge of 0, it has 4 Se at 2.60 Å, where Cu had 4 Se at 2.43 Å.", "These energies put the crystal 11 meV per atom above its competing phases of other formulas, which is within the functional's error, so it is taken as level with them, which narrows the chemical potentials' range or fixes them."], "on_the_method": {"known_error": "This sort of defect wasn't checked systematically, but donors' levels deeper than 0.1 eV were 0.4 eV from measured ones on average, and anion vacancies' 0.6 eV; formation energies were 0.5 eV off for Schottky and Frenkel pairs, nearly all in halides, and a like calculation of neutral oxygen vacancies was 0.8 eV off."}}, "run_times": {"this_property": ["Our DFT code, r²SCAN single point (8 atoms, 4×4×4 k-mesh): 13 s on 4 vCPUs (Intel Xeon).", "Our DFT code, HSE06 single point with band energies (8 atoms, 75 k-points, bands at 1 k-point): 63 s on 16 vCPUs (Intel Xeon).", "Our DFT code, r²SCAN single point with band energies (8 atoms, 5×5×5 k-mesh, bands at 4 k-points): 13 s on 4 vCPUs (Intel Xeon).", "Our DFT code, r²SCAN DFPT Γ-point phonons, permittivity and Born charges with their ground state (8 atoms, 200 k-points, further k-points of its own for the field's response): 2.5 min on 16 vCPUs (AMD EPYC).", "pydefect, finite-size charge corrections, 12 runs: 1 to 2 s each on 4 vCPUs (AMD EPYC), summing to 21 s.", "Its runs, timed or not, include those on the perfect crystal, and any on an element, but not those behind its hull of competing phases."]}}